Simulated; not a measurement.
{"formula": "K2ZrS4", "space_group": "Pbca", "property": "refractive index and optical absorption", "method": {"name": "r²SCAN+rVV10 by independent particles, moved to HSE06's gap, without excitons, local fields, phonons or spin–orbit coupling", "program": "dft", "known_error": "In our tests on 54 crystals with direct gaps over 1.2 eV, it missed the refractive index measured below the gap by 3% on average, while Abbe numbers were about a quarter too high, and absorption near the edge was often only half the measured."}, "notes": ["The onsets share the error of HSE06's gap. In our tests on 150 semiconductors to which it gave 1 to 4 eV, HSE06 missed the measured gap by 0.3 eV on average, and was up to about 1 eV too narrow in ionic ones.", "The remaining notes are on the crystal's structure and ground state.", "The gap in r²SCAN+rVV10 is typically 20 to 30% too narrow, by our tests."], "structure": {"cell": {"a": 6.714, "b": 22.789, "c": 9.432}, "sites": [["K", "8c", 0.0619, 0.1972, 0.0659], ["K", "8c", 0.2053, 0.5317, 0.3563], ["Zr", "8c", 0.0551, 0.1323, 0.6698], ["S", "8c", 0.0698, 0.161, 0.4052], ["S", "8c", 0.116, 0.5884, 0.0519], ["S", "8c", 0.1302, 0.5662, 0.6639], ["S", "8c", 0.2087, 0.7071, 0.769]], "relaxed_in": "r²SCAN+rVV10", "starting_structure": "a calculated one from the Materials Project"}, "values": {"refractive_index_at_long_wavelengths": 2.23, "electronic_permittivity": 4.98, "refractive_index_at_589_nm": 2.4, "refractive_index_at_589_nm_by_polarisation": {"along a": 2.53, "along b": 2.38, "along c": 2.29}, "birefringence_at_long_wavelengths": 0.153, "birefringence_at_589_nm": 0.238, "abbe_number": 7.1, "onset_of_direct_absorption_at_1_per_μm_eV": 2.84, "onset_above_band_gap_eV": 0.02, "onset_of_direct_absorption_at_10_per_μm_eV": 2.9, "direct_absorption_at_589_nm_per_μm": 0, "efficiency_of_an_ideal_solar_cell_0.5_μm_thick_by_direct_absorption_percent": 6.6}, "ground_state": {"method": "r²SCAN+rVV10", "program": "dft", "energy_above_hull_meV_per_atom": 0, "magnetic_order": "none"}, "notes_on_the_results": {"notes": ["Every transition is moved up by 0.60 eV, which makes the least direct gap 2.82 eV, as in HSE06. That is also its band gap.", "The transition across r²SCAN+rVV10's least direct gap, at Γ, is forbidden or nearly so: its Kane energy 2|p|²/m is under 0.01 eV. The first transition at that point whose mean Kane energy is 1 eV or more lies 0.08 eV higher. But absorption is strong just above that gap, so the transition across the least direct gap doesn't describe the edge.", "Some polarisation reaches 1 per μm at 2.83 eV, and at 2.92 eV all of them do, a spread of 0.10 eV. By axis, it is first reached at 2.83 eV along a, 2.90 eV along b and 2.92 eV along c.", "Up to 10 eV, the mean ε₂, smoothed by 0.1 eV, has peaks of 4.8 at 4.1 eV, 5.7 at 6.5 eV and 6.4 at 7.9 eV.", "Sunlight (AM1.5G) offers 3.0 mA/cm² above the band gap of 2.82 eV, of which a film 500 nm thick on a mirror, with no reflection at its front, absorbs 2.8. With only the radiative loss of a perfect absorber with that gap, a film's efficiency would be 6.6%."]}, "run_times": {"this_property": ["HSE06 single point with band energies (56 atoms, 4 k-points, bands at 7 k-points): 60 s on 32 vCPUs (AMD EPYC).", "r²SCAN+rVV10 single point with independent-particle optics (56 atoms, 12 k-points, 6-point k-mesh for the optics, 515 bands, k·p interpolation between the k-points): 90 s on 16 vCPUs (AMD EPYC).", "r²SCAN+rVV10 single point with independent-particle optics (56 atoms, 12 k-points, 1 k-point for the optics, 137 empty bands): 56 s on 16 vCPUs (AMD EPYC).", "Together these used 71 vCPU-minutes."]}}